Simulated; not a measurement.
{"material": "MgPd on BP(001)", "family": "metallic compounds on III–V and II–VI semiconductors", "design": {"semiconductor": "BP", "face": "(001)", "contact": "MgPd"}, "name": "MgPd on BP(001)", "semiconductor": "BP", "semiconductor_face": "(001)", "contact": "MgPd", "contact_structure": "relaxed from COD 1538006", "contact_space_group": "Pm-3m", "spin": "none, so any magnetic order is left out", "terminating_element": null, "segregated_element": null, "method": "Periodic cells of alternating semiconductor and contact, each with two interfaces and its own orientation of the contact, which takes the strain. The learned potential PET-MAD chose each cell's endings and arrangement. Our DFT code then relaxed all but the semiconductor's middle in r²SCAN (PAW, 480 eV). A barrier joins r²SCAN's Fermi level to the bulk's HSE06 band edges through the electrostatic potential in that middle, with spin–orbit coupling in the valence edge. It and the interface energy are means of the cell's two interfaces. The interface energy is against the bulk semiconductor and the strained contact, whose strain energy is the learned potential's, at the chemical potentials given, which are in the middle of any range that is left free, and against the pure element for any added atoms. That with no reservoir has each cell at the potentials that favour it least, of those that the two crystals allow. A relaxation has settled once its forces are under 0.12 eV/Å and the next step promises under 0.03 eV, or once they are under 0.35 eV/Å and two steps have gained under 0.03 eV.", "check_against_measurements": {"summary": "This method failed its comparison with measurements on such contacts. Against 47 published barriers of cleanly laid contacts on III–V crystals, nearly all pure metals and two on an antimony-covered face, it was 0.30 eV off (root mean square), and 0.19 eV too low on average. The difference between two contacts on one crystal was 0.22 eV off, which is worse than the 0.17 eV of predicting none, though the difference between two semiconductors under one metal did beat that. These compounds, the ordered alloys and interface energies are unchecked. So these values are this method's, and aren't known to be a real contact's.", "properties": {}}, "notes": ["every interface is clean and at 0 K; the search lets the outer 3 to 4 Å of each crystal mix, which for a reactive metal can take up most or all of the contact, as that may be only 11 Å thick", "the search is short and can miss the lowest arrangement, and the barriers have no image lowering or band bending", "the k-mesh is shifted to leave out the zone's centre, so states at a band's very edge aren't sampled; a negative barrier means that the Fermi level lies in the band, and its size is rough", "VASP supplied the band edges' small steps from the k-mesh to the true extrema, and the spin–orbit shift"], "caution": "Some of these results are doubtful; see the notes after them.", "electron_barrier_eV": 1.26, "hole_barrier_eV": 0.69, "hse06_band_gap_eV": 1.95, "interface_energy_J_per_m2": 0.9, "interface_energy_with_no_reservoir_J_per_m2": 1.84, "values_are": "means over the cells", "cells_without_a_result": 0, "barrier_standard_error_eV": 0.1, "barrier_standard_error_is": "from the 0.14 eV by which such a contact's cells usually scatter", "chemical_potentials_against_the_elements_eV": {"B": -0.48, "P": -0.48, "Mg": -0.72, "Pd": -0.72}, "cells": [{"contact_face": "(100)", "contact_strains_percent": [1.6, 1.6], "area_angstrom2": 41.1, "formula": "B36Mg16P40Pd20", "electron_barrier_eV": 1.17, "hole_barrier_eV": 0.77, "interface_energy_J_per_m2": 0.65, "k_mesh": [4, 4, 1], "largest_force_eV_per_angstrom": 0.065, "relaxation_settled": true, "thickest_mixed_layer_angstrom": 0.0, "contact_atoms": 36, "contact_atoms_over_3.6_angstrom_from_the_semiconductors": 20, "structure_from_the_learned_potential": {"lattice_angstrom": [[6.409, 0.0, 0.0], [0.0, 6.409, 0.0], [-3.22, -0.001, 36.04]], "species": ["Pd", "Pd", "Pd", "Pd", "Mg", "Mg", "Mg", "Mg", "Pd", "Pd", "Pd", "Pd", "P", "P", "P", "P", "B", "B", "B", "B", "P", "P", "P", "P", "B", "B", "B", "B", "P", "P", "P", "P", "B", "B", "B", "B", "P", "P", "P", "P", "B", "B", "B", "B", "P", "P", "P", "P", "B", "B", "B", "B", "P", "P", "P", "P", "B", "B", "B", "B", "P", "P", "P", "P", "B", "B", "B", "B", "P", "P", "P", "P", "B", "B", "B", "B", "P", "P", "P", "P", "B", "B", "B", "B", "P", "P", "P", "P", "Pd", "Pd", "Pd", "Pd", "Mg", "Mg", "Mg", "Mg", "Pd", "Pd", "Pd", "Pd", "Mg", "Mg", "Mg", "Mg", "Pd", "Pd", "Pd", "Pd", "Mg", "Mg", "Mg", "Mg"], "cartesian_positions_angstrom": [[4.821, 4.806, -14.943], [1.616, 4.806, -14.943], [1.616, 1.6, -14.943], [4.821, 1.6, -14.943], [3.216, 3.203, -13.412], [6.421, 3.203, -13.412], [3.216, 6.408, -13.41], [6.421, 6.408, -13.41], [1.613, 1.603, -11.896], [4.817, 1.603, -11.896], [1.613, 4.804, -11.896], [4.817, 4.804, -11.896], [1.607, 6.408, -10.214], [4.811, 6.408, -10.213], [4.811, 3.204, -10.212], [1.606, 3.204, -10.212], [6.413, 6.411, -9.08], [3.208, 6.411, -9.079], [6.413, 3.206, -9.079], [3.208, 3.207, -9.079], [3.208, 4.808, -7.942], [3.207, 1.603, -7.943], [6.41, 1.603, -7.942], [6.41, 4.808, -7.942], [1.604, 4.808, -6.805], [4.808, 1.603, -6.803], [4.809, 4.808, -6.802], [1.604, 1.603, -6.805], [1.603, 0.0, -5.671], [1.604, 3.206, -5.671], [4.808, 0.001, -5.669], [4.808, 3.205, -5.669], [3.205, 3.205, -4.533], [3.205, 0.0, -4.533], [6.411, 3.205, -4.533], [6.411, 0.0, -4.533], [3.205, 4.807, -3.399], [3.205, 1.602, -3.399], [6.409, 4.807, -3.399], [6.409, 1.602, -3.399], [4.807, 1.602, -2.266], [4.807, 4.807, -2.266], [1.602, 1.602, -2.266], [1.602, 4.807, -2.266], [4.807, 3.205, -1.133], [4.807, 0.0, -1.133], [1.602, 3.205, -1.133], [1.602, 0.0, -1.133], [0.0, 0.0, 0.0], [0.0, 3.205, 0.0], [3.205, 0.0, 0.0], [3.205, 3.205, 0.0], [0.0, 1.602, 1.133], [0.0, 4.807, 1.133], [3.205, 1.602, 1.133], [3.205, 4.807, 1.133], [1.602, 4.807, 2.266], [1.602, 1.602, 2.266], [4.807, 4.807, 2.266], [4.807, 1.602, 2.266], [1.602, 0.0, 3.399], [1.602, 3.205, 3.399], [4.807, 0.0, 3.399], [4.807, 3.205, 3.399], [3.204, 3.204, 4.535], [3.204, 0.0, 4.534], [0.0, 3.204, 4.535], [-0.0, 0.001, 4.534], [3.204, 4.807, 5.671], [3.204, 1.601, 5.672], [-0.001, 4.807, 5.67], [-0.001, 1.602, 5.672], [4.806, 1.601, 6.807], [4.806, 4.807, 6.806], [1.601, 1.601, 6.806], [1.601, 4.806, 6.805], [4.805, 6.407, 7.945], [1.6, 6.407, 7.944], [4.805, 3.204, 7.944], [1.6, 3.203, 7.944], [6.407, 6.408, 9.082], [3.202, 6.407, 9.081], [3.202, 3.203, 9.08], [6.407, 3.203, 9.081], [3.203, 1.6, 10.214], [3.203, 4.804, 10.214], [6.408, 1.601, 10.216], [6.408, 4.804, 10.216], [4.804, 1.604, 11.898], [1.603, 1.604, 11.898], [1.603, 4.809, 11.898], [4.804, 4.809, 11.898], [6.407, 3.206, 13.41], [3.202, 3.207, 13.412], [6.407, 0.002, 13.41], [3.202, 0.002, 13.412], [4.805, 1.603, 14.943], [1.6, 4.808, 14.943], [4.805, 4.808, 14.943], [1.6, 1.603, 14.943], [6.406, 3.205, 16.485], [6.406, 0.0, 16.485], [3.202, 3.205, 16.485], [3.202, 0.0, 16.485], [1.6, 4.806, 18.02], [1.6, 1.602, 18.02], [4.805, 4.806, 18.02], [4.805, 1.602, 18.02], [6.407, 3.203, 19.554], [6.407, -0.001, 19.554], [3.203, 3.203, 19.554], [3.203, -0.001, 19.554]]}, "structure_relaxed_in_r2scan": {"lattice_angstrom": [[6.409, 0.0, 0.0], [0.0, 6.409, 0.0], [-3.216, 0.001, 36.175]], "species": ["Pd", "Pd", "Pd", "Pd", "Mg", "Mg", "Mg", "Mg", "Pd", "Pd", "Pd", "Pd", "P", "P", "P", "P", "B", "B", "B", "B", "P", "P", "P", "P", "B", "B", "B", "B", "P", "P", "P", "P", "B", "B", "B", "B", "P", "P", "P", "P", "B", "B", "B", "B", "P", "P", "P", "P", "B", "B", "B", "B", "P", "P", "P", "P", "B", "B", "B", "B", "P", "P", "P", "P", "B", "B", "B", "B", "P", "P", "P", "P", "B", "B", "B", "B", "P", "P", "P", "P", "B", "B", "B", "B", "P", "P", "P", "P", "Pd", "Pd", "Pd", "Pd", "Mg", "Mg", "Mg", "Mg", "Pd", "Pd", "Pd", "Pd", "Mg", "Mg", "Mg", "Mg", "Pd", "Pd", "Pd", "Pd", "Mg", "Mg", "Mg", "Mg"], "cartesian_positions_angstrom": [[4.816, 4.806, -14.991], [1.612, 4.806, -14.991], [1.612, 1.601, -14.991], [4.816, 1.601, -14.991], [3.213, 3.204, -13.396], [6.418, 3.204, -13.396], [3.213, 6.408, -13.396], [6.418, 6.408, -13.396], [1.609, 1.602, -11.915], [4.814, 1.602, -11.915], [1.609, 4.806, -11.915], [4.814, 4.806, -11.915], [1.604, 6.409, -10.21], [4.809, 6.408, -10.21], [4.809, 3.204, -10.209], [1.604, 3.204, -10.209], [6.411, 6.409, -9.089], [3.206, 6.409, -9.09], [6.411, 3.205, -9.089], [3.206, 3.204, -9.089], [3.208, 4.807, -7.944], [3.207, 1.602, -7.944], [6.412, 1.602, -7.944], [6.412, 4.807, -7.944], [1.605, 4.807, -6.807], [4.809, 1.602, -6.807], [4.809, 4.807, -6.807], [1.604, 1.602, -6.807], [1.604, -0.0, -5.672], [1.604, 3.204, -5.672], [4.808, -0.0, -5.672], [4.809, 3.204, -5.672], [3.206, 3.205, -4.536], [3.206, 0.0, -4.536], [6.411, 3.205, -4.536], [6.411, 0.0, -4.536], [3.205, 4.807, -3.399], [3.205, 1.602, -3.399], [6.409, 4.807, -3.399], [6.409, 1.602, -3.399], [4.807, 1.602, -2.266], [4.807, 4.807, -2.266], [1.602, 1.602, -2.266], [1.602, 4.807, -2.266], [4.807, 3.205, -1.133], [4.807, 0.0, -1.133], [1.602, 3.205, -1.133], [1.602, 0.0, -1.133], [0.0, 0.0, 0.0], [0.0, 3.205, 0.0], [3.205, 0.0, 0.0], [3.205, 3.205, 0.0], [0.0, 1.602, 1.133], [0.0, 4.807, 1.133], [3.205, 1.602, 1.133], [3.205, 4.807, 1.133], [1.602, 4.807, 2.266], [1.602, 1.602, 2.266], [4.807, 4.807, 2.266], [4.807, 1.602, 2.266], [1.602, 0.0, 3.399], [1.602, 3.205, 3.399], [4.807, 0.0, 3.399], [4.807, 3.205, 3.399], [3.204, 3.204, 4.534], [3.204, -0.0, 4.535], [-0.0, 3.204, 4.534], [-0.0, -0.0, 4.535], [3.204, 4.806, 5.669], [3.204, 1.603, 5.67], [-0.0, 4.806, 5.669], [-0.0, 1.602, 5.669], [4.807, 1.602, 6.803], [4.807, 4.806, 6.802], [1.602, 1.602, 6.803], [1.602, 4.806, 6.803], [4.806, 6.408, 7.937], [1.602, 6.409, 7.938], [4.806, 3.204, 7.938], [1.602, 3.204, 7.938], [6.409, 6.409, 9.081], [3.204, 6.409, 9.082], [3.204, 3.204, 9.083], [6.408, 3.204, 9.083], [3.204, 1.601, 10.2], [3.204, 4.807, 10.2], [6.409, 1.601, 10.2], [6.409, 4.807, 10.2], [4.806, 1.603, 11.904], [1.602, 1.603, 11.904], [1.602, 4.807, 11.904], [4.806, 4.807, 11.904], [6.408, 3.205, 13.375], [3.204, 3.205, 13.375], [6.408, 0.0, 13.375], [3.204, 0.0, 13.375], [4.806, 1.603, 14.965], [1.601, 4.807, 14.965], [4.806, 4.807, 14.964], [1.601, 1.603, 14.965], [6.408, 3.205, 16.504], [6.408, 0.0, 16.504], [3.203, 3.205, 16.504], [3.203, 0.0, 16.504], [1.601, 4.807, 18.067], [1.601, 1.602, 18.067], [4.805, 4.807, 18.067], [4.805, 1.602, 18.067], [6.407, 3.205, 19.634], [6.407, 0.0, 19.634], [3.203, 3.205, 19.634], [3.203, 0.0, 19.634]]}}, {"contact_face": "(100)", "contact_strains_percent": [1.6, 1.6], "area_angstrom2": 51.3, "formula": "B45Mg25P50Pd20", "electron_barrier_eV": 1.35, "hole_barrier_eV": 0.6, "interface_energy_J_per_m2": 1.15, "k_mesh": [4, 4, 1], "largest_force_eV_per_angstrom": 0.04, "relaxation_settled": true, "thickest_mixed_layer_angstrom": 0.0, "contact_atoms": 45, "contact_atoms_over_3.6_angstrom_from_the_semiconductors": 35, "structure_from_the_learned_potential": {"lattice_angstrom": [[3.205, 6.409, 0.0], [-6.409, 3.205, 0.0], [1.63, -1.444, 37.383]], "species": ["Mg", "Mg", "Mg", "Mg", "Mg", "Pd", "Pd", "Pd", "Pd", "Pd", "Mg", "Mg", "Mg", "Mg", "Mg", "P", "P", "P", "P", "P", "B", "B", "B", "B", "B", "P", "P", "P", "P", "P", "B", "B", "B", "B", "B", "P", "P", "P", "P", "P", "B", "B", "B", "B", "B", "P", "P", "P", "P", "P", "B", "B", "B", "B", "B", "P", "P", "P", "P", "P", "B", "B", "B", "B", "B", "P", "P", "P", "P", "P", "B", "B", "B", "B", "B", "P", "P", "P", "P", "P", "B", "B", "B", "B", "B", "P", "P", "P", "P", "P", "B", "B", "B", "B", "B", "P", "P", "P", "P", "P", "B", "B", "B", "B", "B", "P", "P", "P", "P", "P", "Mg", "Mg", "Mg", "Mg", "Mg", "Pd", "Pd", "Pd", "Pd", "Pd", "Mg", "Mg", "Mg", "Mg", "Mg", "Pd", "Pd", "Pd", "Pd", "Pd", "Mg", "Mg", "Mg", "Mg", "Mg", "Pd", "Pd", "Pd", "Pd", "Pd"], "cartesian_positions_angstrom": [[-0.69, 6.719, -15.573], [-5.8, 2.911, -15.57], [-1.324, 2.239, -15.57], [1.242, 4.186, -15.568], [-3.244, 4.814, -15.555], [-3.534, 2.546, -14.021], [-2.954, 7.083, -14.022], [0.874, 1.976, -14.017], [-0.956, 4.45, -14.016], [1.557, 6.416, -14.017], [-0.727, 6.722, -12.496], [-5.771, 2.911, -12.487], [-3.256, 4.815, -12.457], [-1.386, 2.167, -12.314], [1.319, 4.256, -12.305], [1.603, 6.406, -10.402], [-4.795, 3.691, -10.176], [-1.611, 5.923, -10.172], [-1.599, 3.62, -10.154], [-4.805, 5.997, -10.15], [0.045, 6.345, -9.144], [-0.042, 0.065, -9.145], [-3.205, 3.3, -9.051], [-3.199, 6.316, -9.05], [0.001, 3.206, -9.036], [-3.182, 8.017, -8.033], [-0.017, 8.008, -8.034], [-0.071, 1.605, -7.921], [0.075, 4.806, -7.921], [-3.204, 4.808, -7.829], [-1.599, 8.013, -6.858], [1.652, 4.81, -6.81], [-1.648, 1.602, -6.81], [-1.563, 4.805, -6.777], [-4.844, 4.81, -6.776], [-4.818, 3.193, -5.677], [1.606, 3.213, -5.661], [1.603, 6.41, -5.675], [-1.605, 3.199, -5.662], [-1.588, 6.422, -5.679], [0.005, 6.411, -4.534], [-3.212, 3.205, -4.535], [-3.196, 6.409, -4.536], [-0.003, -0.001, -4.534], [0.0, 3.205, -4.529], [-3.205, 1.602, -3.399], [-3.205, 4.807, -3.399], [-3.205, 8.012, -3.399], [0.0, 1.602, -3.399], [0.0, 4.807, -3.399], [1.602, 4.807, -2.266], [-1.602, 1.602, -2.266], [-1.602, 4.807, -2.266], [-1.602, 8.012, -2.266], [-4.807, 4.807, -2.266], [1.602, 6.409, -1.133], [-1.602, 3.205, -1.133], [-1.602, 6.409, -1.133], [-4.807, 3.205, -1.133], [1.602, 3.205, -1.133], [-3.205, 6.409, 0.0], [0.0, 0.0, 0.0], [0.0, 3.205, 0.0], [0.0, 6.409, 0.0], [-3.205, 3.205, 0.0], [-3.205, 8.012, 1.133], [0.0, 1.602, 1.133], [0.0, 4.807, 1.133], [-3.205, 1.602, 1.133], [-3.205, 4.807, 1.133], [-1.602, 4.807, 2.266], [-1.602, 8.012, 2.266], [-4.807, 4.807, 2.266], [1.602, 4.807, 2.266], [-1.602, 1.602, 2.266], [-1.602, 6.409, 3.399], [-4.807, 3.205, 3.399], [1.602, 3.205, 3.399], [1.602, 6.409, 3.399], [-1.602, 3.205, 3.399], [-0.0, 3.195, 4.536], [-0.0, 6.41, 4.53], [-3.204, 3.213, 4.536], [-3.206, 6.413, 4.535], [0.001, -0.005, 4.535], [0.005, 4.802, 5.66], [-3.213, 1.605, 5.662], [-3.219, 4.819, 5.678], [-3.206, 8.01, 5.675], [0.01, 1.588, 5.678], [-1.601, 4.845, 6.776], [-1.606, 1.564, 6.778], [1.601, 4.758, 6.809], [-1.605, 8.059, 6.81], [-4.809, 4.806, 6.858], [-1.605, 3.206, 7.829], [-1.602, 6.48, 7.92], [1.597, 6.335, 7.92], [-4.806, 6.389, 8.033], [-4.812, 3.223, 8.034], [-0.003, 6.41, 9.036], [-3.113, 3.208, 9.052], [-0.097, 3.2, 9.051], [-3.144, 6.455, 9.141], [3.136, 6.367, 9.143], [-0.415, 4.807, 10.152], [-2.792, 1.599, 10.153], [-0.488, 1.611, 10.17], [-2.724, 4.798, 10.174], [-3.205, 8.01, 10.397], [-1.058, 7.899, 12.305], [1.024, 5.201, 12.313], [-3.52, 5.898, 12.458], [-1.62, 3.398, 12.461], [0.29, 0.862, 12.521], [-3.22, 8.187, 14.019], [-1.984, 1.091, 14.019], [-3.884, 3.656, 14.021], [-1.257, 5.664, 14.021], [0.654, 3.078, 14.029], [-1.615, 3.371, 15.558], [-3.521, 5.925, 15.566], [0.959, 5.298, 15.568], [-0.989, 7.863, 15.57], [0.287, 0.815, 15.578], [-3.858, 3.691, 17.148], [0.629, 3.053, 17.146], [-1.286, 5.614, 17.157], [-3.22, 8.175, 17.162], [-1.95, 1.131, 17.161], [-3.537, 5.933, 18.686], [0.946, 5.292, 18.696], [-0.975, 7.86, 18.697], [0.305, 0.808, 18.686], [-1.615, 3.372, 18.691], [-3.856, 3.703, 20.225], [0.626, 3.039, 20.224], [-1.296, 5.614, 20.237], [-3.218, 8.178, 20.223], [-1.935, 1.129, 20.236]]}, "structure_relaxed_in_r2scan": {"lattice_angstrom": [[3.205, 6.409, 0.0], [-6.409, 3.205, 0.0], [1.635, -1.44, 37.397]], "species": ["Mg", "Mg", "Mg", "Mg", "Mg", "Pd", "Pd", "Pd", "Pd", "Pd", "Mg", "Mg", "Mg", "Mg", "Mg", "P", "P", "P", "P", "P", "B", "B", "B", "B", "B", "P", "P", "P", "P", "P", "B", "B", "B", "B", "B", "P", "P", "P", "P", "P", "B", "B", "B", "B", "B", "P", "P", "P", "P", "P", "B", "B", "B", "B", "B", "P", "P", "P", "P", "P", "B", "B", "B", "B", "B", "P", "P", "P", "P", "P", "B", "B", "B", "B", "B", "P", "P", "P", "P", "P", "B", "B", "B", "B", "B", "P", "P", "P", "P", "P", "B", "B", "B", "B", "B", "P", "P", "P", "P", "P", "B", "B", "B", "B", "B", "P", "P", "P", "P", "P", "Mg", "Mg", "Mg", "Mg", "Mg", "Pd", "Pd", "Pd", "Pd", "Pd", "Mg", "Mg", "Mg", "Mg", "Mg", "Pd", "Pd", "Pd", "Pd", "Pd", "Mg", "Mg", "Mg", "Mg", "Mg", "Pd", "Pd", "Pd", "Pd", "Pd"], "cartesian_positions_angstrom": [[-0.702, 6.708, -15.578], [-5.798, 2.92, -15.575], [-1.334, 2.243, -15.576], [1.24, 4.182, -15.575], [-3.25, 4.816, -15.554], [-3.544, 2.532, -14.021], [-2.955, 7.099, -14.027], [0.861, 1.98, -13.999], [-0.957, 4.441, -13.996], [1.553, 6.417, -14.023], [-0.745, 6.71, -12.484], [-5.765, 2.918, -12.467], [-3.263, 4.815, -12.452], [-1.392, 2.17, -12.287], [1.317, 4.25, -12.287], [1.603, 6.412, -10.386], [-4.799, 3.675, -10.147], [-1.61, 5.945, -10.146], [-1.606, 3.621, -10.135], [-4.804, 6.0, -10.135], [0.046, 6.356, -9.129], [-0.047, 0.056, -9.128], [-3.208, 3.3, -9.039], [-3.201, 6.317, -9.039], [-0.001, 3.207, -9.038], [-3.186, 8.012, -8.014], [-0.016, 8.013, -8.014], [-0.071, 1.608, -7.918], [0.071, 4.806, -7.917], [-3.205, 4.809, -7.822], [-1.601, 8.011, -6.849], [1.647, 4.806, -6.805], [-1.646, 1.606, -6.804], [-1.566, 4.805, -6.776], [-4.844, 4.81, -6.775], [-4.82, 3.195, -5.675], [1.606, 3.21, -5.658], [1.603, 6.41, -5.671], [-1.604, 3.202, -5.657], [-1.589, 6.418, -5.674], [0.004, 6.411, -4.533], [-3.212, 3.205, -4.535], [-3.198, 6.409, -4.535], [-0.003, -0.001, -4.533], [0.001, 3.205, -4.528], [-3.205, 1.602, -3.399], [-3.205, 4.807, -3.399], [-3.205, 8.012, -3.399], [0.0, 1.602, -3.399], [0.0, 4.807, -3.399], [1.602, 4.807, -2.266], [-1.602, 1.602, -2.266], [-1.602, 4.807, -2.266], [-1.602, 8.012, -2.266], [-4.807, 4.807, -2.266], [1.602, 6.409, -1.133], [-1.602, 3.205, -1.133], [-1.602, 6.409, -1.133], [-4.807, 3.205, -1.133], [1.602, 3.205, -1.133], [-3.205, 6.409, 0.0], [0.0, 0.0, 0.0], [0.0, 3.205, 0.0], [0.0, 6.409, 0.0], [-3.205, 3.205, 0.0], [-3.205, 8.012, 1.133], [0.0, 1.602, 1.133], [0.0, 4.807, 1.133], [-3.205, 1.602, 1.133], [-3.205, 4.807, 1.133], [-1.602, 4.807, 2.266], [-1.602, 8.012, 2.266], [-4.807, 4.807, 2.266], [1.602, 4.807, 2.266], [-1.602, 1.602, 2.266], [-1.602, 6.409, 3.399], [-4.807, 3.205, 3.399], [1.602, 3.205, 3.399], [1.602, 6.409, 3.399], [-1.602, 3.205, 3.399], [-0.001, 3.197, 4.535], [-0.0, 6.408, 4.528], [-3.204, 3.213, 4.536], [-3.206, 6.412, 4.534], [0.001, -0.005, 4.534], [0.004, 4.802, 5.659], [-3.208, 1.604, 5.657], [-3.214, 4.82, 5.677], [-3.206, 8.01, 5.673], [0.009, 1.588, 5.675], [-1.599, 4.842, 6.776], [-1.606, 1.564, 6.777], [1.599, 4.761, 6.807], [-1.6, 8.054, 6.804], [-4.808, 4.804, 6.851], [-1.602, 3.203, 7.825], [-1.6, 6.477, 7.918], [1.598, 6.336, 7.921], [-4.808, 6.389, 8.015], [-4.806, 3.218, 8.017], [-0.002, 6.409, 9.041], [-3.111, 3.204, 9.043], [-0.093, 3.195, 9.042], [-3.15, 6.452, 9.129], [3.149, 6.36, 9.132], [-0.411, 4.799, 10.136], [-2.79, 1.601, 10.14], [-0.466, 1.604, 10.147], [-2.737, 4.795, 10.153], [-3.202, 8.004, 10.386], [-1.056, 7.904, 12.286], [1.02, 5.2, 12.293], [-3.508, 5.903, 12.442], [-1.617, 3.421, 12.462], [0.283, 0.882, 12.512], [-3.221, 8.197, 14.026], [-1.991, 1.09, 13.998], [-3.898, 3.668, 14.02], [-1.249, 5.678, 14.006], [0.67, 3.08, 14.036], [-1.616, 3.376, 15.558], [-3.51, 5.922, 15.571], [0.955, 5.299, 15.577], [-0.983, 7.873, 15.579], [0.279, 0.827, 15.586], [-3.863, 3.7, 17.15], [0.636, 3.056, 17.148], [-1.282, 5.62, 17.159], [-3.22, 8.178, 17.156], [-1.952, 1.133, 17.162], [-3.534, 5.94, 18.695], [0.951, 5.294, 18.704], [-0.978, 7.868, 18.703], [0.302, 0.808, 18.694], [-1.615, 3.375, 18.699], [-3.859, 3.709, 20.239], [0.626, 3.039, 20.237], [-1.294, 5.625, 20.249], [-3.218, 8.181, 20.242], [-1.938, 1.126, 20.249]]}}], "notes_on_the_results": {"notes": ["in cells 1 and 2 the two interfaces together are rich in the semiconductor's anions, as the search could choose among a face's endings and add atoms; a real contact with fewer to draw on could have another barrier", "the search could add or remove atoms at the chemical potentials given, as if from a reservoir, and the interface energy includes what that gained; had the two crystals been their only source, with pure elements left over, the same cells would give 1.84 J/m², or less if those elements reacted in turn"]}, "run_times": ["structure search with the learned potential PET-MAD, 2 runs (112 to 140 atoms): 643 to 731 s each on 16 vCPUs (AMD EPYC).", "r²SCAN relaxation in our DFT code, 2 runs (112 to 140 atoms): 60 to 87 s each on 16 vCPUs (AMD EPYC).", "r²SCAN single point in our DFT code (112 atoms): 149 s on 16 vCPUs (AMD EPYC).", "r²SCAN single point in our DFT code (140 atoms): 107 s on 16 vCPUs (AMD EPYC)."]}